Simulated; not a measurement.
{"formula": "HgTaS2", "space_group": "R-3m", "property": "orbital make-up of the electronic states", "method": {"name": "r²SCAN+rVV10, with Löwdin's projections of the states", "program": "our DFT code", "known_error": "In our tests on 61 crystals, our DFT code and VASP agreed within 0.05 eV on a centre and 1 point on a share nine times in ten, but another choice of orbitals often changes a share by 10 to 60% of itself, and typically moves a centre by 0.1 eV, or by 0.3 for an early metal's d and 0.7 for a metal's p."}, "notes": ["Our DFT code projects the states on free atoms' orbitals, made orthogonal by Löwdin's method, and our own script averages over energy, so counts and shares are approximate.", "A shell's centre is the mean energy of the middle 80% of its filled states, over all its element's atoms, and its marks are the means around their 10% and 90% points. Its count includes its share of the bonds, so a formally empty shell has one too.", "Energies are from the Fermi level, and states are counted down to −17 eV. A shell may have gaps between its marks, so its centre is a mean and needn't be a level. Weight in a distant band can pull a mark far out, and the centre too.", "Densities of states are of both spins, and are converged to about 5%, except beside narrow peaks and in dips. Those at the Fermi level are averaged over about 0.1 eV, so beside a steep edge they take in its tail.", "The rest of the states lies in shells that aren't named, such as most elements' outer s, or in no orbital, as between the atoms. Most metals' empty p shells aren't projected on, so their neighbours' counts and shares take in part of that weight.", "These states are calculated without spin–orbit coupling, which would split Hg 5d and Ta 5d."], "caution": "The crystal's structure or ground state is in some doubt; see the notes after the results.", "values": {"filled_shells": {"Hg 5d": {"electrons_per_atom": 10.0, "centre_eV": -5.9, "lower_mark_eV": -6.4, "upper_mark_eV": -5.3}, "Ta 5d": {"electrons_per_atom": 3.8, "centre_eV": null, "lower_mark_eV": null, "upper_mark_eV": -0.6}, "S 3p": {"electrons_per_atom": 4.5, "centre_eV": -4.26, "lower_mark_eV": -6.4, "upper_mark_eV": -2.1}}, "states_at_the_fermi_level_per_eV_per_atom": 0.41, "mean_states_per_eV_per_atom_in_ranges_from_the_fermi_level": {"−1.5 to 0 eV": 0.31, "−0.3 to 0 eV": 0.39, "0 to 0.3 eV": 0.45, "0 to 1.5 eV": 0.37}, "shares_at_the_fermi_level_percent": {"Ta 5d": 63, "S 3p": 24, "the rest": 13}, "states_at_the_fermi_level_per_eV_per_atom_of_its_element": {"Hg 5d": 0.004, "Ta 5d": 1.02, "S 3p": 0.19}}, "structure": {"cell": {"a": 3.344, "c": 26.531}, "sites": [["Hg", "3a", 0, 0, 0], ["Ta", "3b", 0, 0, 0.5], ["S", "6c", 0, 0, 0.2245]], "relaxed_in": "r²SCAN+rVV10", "starting_structure": "a calculated one from the Materials Project"}, "ground_state": {"method": "r²SCAN+rVV10", "program": "our DFT code", "energy_above_hull_meV_per_atom": 54, "magnetic_order": "none"}, "notes_on_the_results": {"notes": ["Part of Ta 5d lies far down, among the s bands, which pull its lower mark down to −10.8 eV, and can pull its centre too, which comes out at −4.28 eV, so neither is given as a value.", "Within 1.5 eV of the Fermi level the density of states, per eV and atom and averaged over about 0.1 eV, is highest (0.46) at +0.20 eV. Within 1.5 eV of the Fermi level it is lowest (0.20) at −1.05 eV.", "The remaining notes are on the crystal's structure and ground state.", "The crystal lies 54 meV per atom above another structure of this formula, one from Alexandria in space group C2."]}, "run_times": {"this_property": ["Our DFT code, r²SCAN+rVV10 single point with density of states (4 atoms, 12×12×12 k-mesh, 23×23×23 k-mesh for the density of states): 15 s on 16 vCPUs (AMD EPYC)."]}}